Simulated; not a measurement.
{"formula": "Rb3MnGe2Br9", "space_group": "P-3m1", "property": "relaxed structure and formation energy", "method": {"name": "r²SCAN+U+rVV10 (U = 1.7 eV on Mn)", "program": "dft", "known_error": "On oxides and halides with a U in our tests, it missed measured formation enthalpies by 0.03 eV per atom and volumes by 2% on average. Its competing phases and elements may have used any of our builds. Put on one zero, their energies agreed within 0.13 meV per atom in nine of ten, but about one magnetic run in fifty ended in another state."}, "notes": ["A learned potential took the relaxation's first steps, and DFT finished it. No distortion of lower symmetry was looked for, except any that an order of spins or orbitals brings, so the crystal may be unstable against one.", "The hull is built from a list of measured and predicted phases of these elements, in the same method. Most of those were relaxed by a learned potential and then loosely by DFT, which in a few left the potential's cell as it was.", "The energies of the metals with a U, and of O₂, F₂ and Cl₂, each have a shift that is fitted to measured formation enthalpies.", "A label such as Rb1 counts that element's sites, in the structure's order.", "Our list of phases has no other structure of this formula, so none was compared.", "Its gap is called direct or indirect in the zone of the magnetic cell, which is twice as large as the crystal's primitive cell and folds its bands.", "In our tests on five chlorides and bromides, the gap in r²SCAN with a U was up to 1.5 eV too narrow.", "r²SCAN+U+rVV10 can choose the wrong magnetic order, or give one to a crystal that really has none."], "values": {"formation_energy_eV_per_atom": -1.288, "energy_above_hull_meV_per_atom": 33, "band_gap_eV": 1.98, "gap_is_direct": false, "least_direct_gap_eV": 2.15, "density_g_per_cm3": 4.09, "volume_Å3_per_atom": 31.85, "magnetic_order": "antiferromagnetic", "kind_of_order_is_decided_in_this_method": true, "net_moment_μB_per_formula_unit": 0.0, "dimensions_of_bonding": 3, "is_polar": false, "nearest_neighbours_Å": {"Mn–Br": 2.66, "Ge–Br": 2.72, "Rb–Br": 3.79}, "neighbours": {"Rb1": "12 Br at 3.83 Å [RbBr₁₂ cuboctahedron]", "Rb2": "12 Br (3 at 3.79, 6 at 3.83 and 3 at 3.87 Å) [RbBr₁₂ cuboctahedron]", "Mn": "6 Br at 2.66 Å [MnBr₆ octahedron]", "Ge": "6 Br (3 at 2.72 and 3 at 2.76 Å) [GeBr₆ octahedron]", "Br1": "2 Ge at 2.72 Å (180° apart) and 4 Rb (2 at 3.83 and 2 at 3.87 Å)", "Br2": "1 Mn at 2.66 Å, 1 Ge at 2.76 Å (Mn–Br–Ge 180°) and 4 Rb (1 at 3.79 and 3 at 3.83 Å)"}, "lowest_mixture_of_other_formulas": [{"formula": "RbGeBr3", "space_group": "P2_12_12_1", "share_of_atoms": 0.667, "formation_energy_eV_per_atom": -1.19, "structure_is_by_analogy": true}, {"formula": "RbMnBr3", "space_group": "Pnma", "share_of_atoms": 0.333, "formation_energy_eV_per_atom": -1.585, "structure_is_by_analogy": true}], "energy_above_that_mixture_meV_per_atom": 33}, "structure": {"cell": {"a": 7.665, "c": 9.388}, "sites": [["Rb", "1a", 0, 0, 0], ["Rb", "2d", "1/3", "2/3", 0.3387], ["Mn", "1b", 0, 0, 0.5], ["Ge", "2d", "1/3", "2/3", 0.8324], ["Br", "3e", 0.5, 0, 0], ["Br", "6i", 0.1635, 0.8365, 0.6633]], "relaxed_in": "r²SCAN+U+rVV10 (U = 1.7 eV on Mn)", "before_relaxation": {"source": "a calculated one from the Alexandria database", "space_group": "P-3m1", "cell": {"a": 7.787, "c": 9.535}, "sites": [["Rb", "1a", 0, 0, 0], ["Rb", "2d", "1/3", "2/3", 0.3397], ["Mn", "1b", 0, 0, 0.5], ["Ge", "2d", "1/3", "2/3", 0.8308], ["Br", "3e", 0.5, 0, 0], ["Br", "6i", 0.1622, 0.8378, 0.6619]]}}, "notes_on_the_results": {"notes": ["Through its 6 Br, Mn shares corners with 6 Ge. Through its 6 Br, Ge shares corners with 3 Mn and 3 Ge (Ge–Br–Ge 180°). That count leaves out Rb.", "The formation energy is relative to bcc Rb, Mn's fitted energy, diamond Ge and solid Br₂.", "The RbGeBr₃ in the mixture lies 4 meV per atom below a measured form, which is in space group Pna2_1 (COD 1541040).", "Occupations of the d shells' natural orbitals, out of 1 for each spin, with U = 1.7 eV on Mn: Mn, majority 1.00 × 3, 0.99 × 2 and minority 0.11 × 2, 0.03 × 3."]}, "run_times": {"relaxation_and_ground_state": ["The learned potential PET-OMat, first guess at the structure, which DFT may not use (15 atoms): 12 s on 4 vCPUs (AMD EPYC).", "r²SCAN+U+rVV10 single point, 5 runs (spin-polarised): from 13 s (15 atoms, 36 k-points, light settings) to 23 s (30 atoms, 9 k-points, light settings) on 4 vCPUs (Intel Xeon), summing to 89 s.", "r²SCAN+U+rVV10 single point, 4 runs (spin-polarised): from 12 s (30 atoms, 18 k-points, light settings) to 19 s (30 atoms, 24 k-points, light settings) on 16 vCPUs (Intel Xeon), summing to 60 s.", "r²SCAN+U+rVV10 relaxation (15 atoms, 18 k-points, spin-polarised, 6 steps): 22 s on 16 vCPUs (Intel Xeon).", "r²SCAN+U+rVV10 single point (30 atoms, 50 k-points, spin-polarised): 2.1 min on 16 vCPUs (Intel Xeon).", "r²SCAN+U+rVV10 single point with band energies, 4 runs (30 atoms, 50 k-points, spin-polarised): from 27 s (bands at 15 k-points) to 2.1 min (bands at 37 k-points) on 16 vCPUs (Intel Xeon), summing to 4.1 min.", "Together these used 2.1 vCPU-hours."]}}